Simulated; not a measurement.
{"material": "amorphous SiO₂/largely crystalline HfO₂ with an oxide layer of 75% Ge and 25% Dy", "family": "dipole layers between amorphous silica and largely crystalline hafnia", "design": {"dopant": "Dy", "codopant": "Ge", "share": 75}, "added_cations_1e14_per_cm2": {"Dy": 1.81, "Ge": 5.44}, "method": "Learned potentials made this structure. NEP89 quenched the two films, and PET-MAD relaxed them, and then, with every mass set to 25 u, melted the middle of the stack at 5000 K, held it at 3200 K for 4.5 ps, cooled it to 1400 K in 9 ps and then to 100 K, and relaxed it. r²SCAN in our DFT code at 500 eV (PAW, Γ point, dipole correction) then relaxed it for up to 12 steps, towards 0.12 eV/Å. Atoms tagged 0 stayed where the potentials put them, and those tagged 2 moved as one body. The undoped stacks' and crystalline oxides' values were calculated beforehand in our DFT code, with the same PAW files. A threshold shift is the vacuum step of a blank, which is the same stack with a layer of HfO₂, less this stack's. The learned potential is poor for open 4f shells, so it melted Y in place of Dy, and only the DFT relaxation tells the two apart. There Dy is trivalent, with its 4f electrons held in the core, so their levels are left out of the gap.", "check_against_measurements": "This method missed its check: for six elements, differences between mean shifts were 0.32 V off, where 0.25 was allowed and predicting no change gives 0.44. That supports a large change's direction, and not its size. The other quantities are unchecked. Measured with Dy alone, in other stacks: about −0.25 V from a 1 nm cap, of which an unknown share reached the interface (Van Elshocht et al., Journal of Vacuum Science and Technology B 27, 209, 2009). No measured shift was compared for Ge.", "limits": "There is no silicon channel, gate metal or fixed charge, and the layer was put at the interface by hand. The potentials have no explicit long-range electrostatics. PET-MAD's energies favour large dipoles more than r²SCAN's do, so it probably exaggerates differences between layers. The slab's free faces can set its gap. The melt's height is fixed by an assumed volume for each oxide, which the added thickness mostly repeats.", "note": "This is one small glass. Its step scatters from glass to glass by 0.6 to 1.2 V, depending on the layer, so only the mean of many is a prediction. A state's shares are as our DFT code divides it among the atoms, and another division would give other shares.", "caution": "Some of these results are doubtful; see the notes after them.", "zero_of_the_shifts": "The blank only adds HfO₂ to HfO₂, which should shift nothing, yet its vacuum step lies 0.26 ± 0.05 V from that of the stack with no layer, for an unknown cause. So the zero of these shifts is unsure by about that much, and those from the blank were mostly more negative than the measured ones. This layer's mean shift is negative from the blank and positive from the stack with no layer, so the calculation doesn't show which way it moves a threshold.", "threshold_shift_of_all_cells_V": {"mean": -0.14, "standard_error": 0.072, "cells": 127, "mean_from_the_stack_with_no_layer": 0.128}, "r2SCAN": {"vacuum_step_hafnia_less_silica_eV": -1.555, "slab_gap_eV": 4.202, "highest_filled_state_shares": {"Si": 0.01, "O": 0.96, "Hf": 0.01, "Dy": 0.01, "Ge": 0.01}, "lowest_empty_state_shares": {"Si": 0.03, "O": 0.56, "Hf": 0.17, "Dy": 0.01, "Ge": 0.22}, "threshold_shift_V": 0.703, "largest_force_left_eV_per_angstrom": 0.099, "dopants": {"Dy": {"effective_coordination_number": 5.59, "oxygen_bond_angstrom": 2.269, "share_of_its_oxygens_on_Si": 0.08, "share_of_its_oxygens_on_Hf": 0.83}, "Ge": {"effective_coordination_number": 4.02, "oxygen_bond_angstrom": 1.762, "share_of_its_oxygens_on_Si": 0.43, "share_of_its_oxygens_on_Hf": 0.38}}, "Si_O_Si_bridges": 43, "oxygens_on_one_Si": 10, "O_O_bonds": 0}, "structure_from_the_learned_potentials": {"cell_angstrom": [10.5, 10.5, 29.0], "elements": "Si O Si O O O O O O Si O O O O Si Si O Si O Si O O O O Si O Si Si O O Si O O Si Si Si O O O Si O Si O O O Si Si Si Si O O O O O O O O O O O Si Si O O Si O O Si O O O O O O O Hf Hf O O Hf O O O Hf O O Hf O Hf O O Hf O Hf O O Hf Hf O O Hf O O Hf O O O O Hf Hf Hf O O O O O Hf O Hf O O O O O O O O Hf Hf O O O Hf Hf Hf O O O O O O Hf Hf O O Dy Dy O O Ge O O O O O Ge Ge Ge O O Ge O O O O O Ge", "tags": "00010100001101010001111001111001111101100101001000011001000111011110001111212111112121212121211111221211212122221112212222211211122122121222122211111111111111111111111", "positions_angstrom": [[9.522, 5.212, 6.377], [1.116, 10.161, 7.588], [8.882, 2.516, 6.371], [1.748, 10.116, 11.381], [2.77, 6.05, 5.545], [7.86, 1.766, 15.169], [8.828, 3.955, 5.594], [6.67, 3.954, 8.943], [2.35, 8.626, 5.663], [1.227, 9.735, 5.998], [0.494, 8.226, 12.589], [4.606, 10.499, 16.461], [7.623, 1.512, 6.104], [4.594, 8.298, 10.005], [9.323, 7.994, 6.317], [3.365, 4.444, 9.119], [2.025, 3.406, 5.282], [4.542, 7.228, 8.828], [2.175, 1.933, 7.333], [3.009, 0.51, 10.882], [8.48, 1.203, 10.523], [0.868, 1.816, 9.601], [2.858, 2.036, 11.321], [5.944, 7.46, 8.009], [6.15, 8.318, 6.629], [4.325, 10.356, 11.521], [0.239, 6.975, 13.606], [10.187, 7.994, 9.41], [2.986, 0.357, 9.269], [8.635, 5.38, 7.745], [1.447, 2.0, 5.876], [7.502, 9.331, 10.692], [6.188, 2.298, 10.884], [7.164, 9.409, 12.305], [8.527, 2.946, 14.31], [1.536, 2.818, 10.748], [1.71, 0.561, 5.155], [4.264, 3.14, 9.349], [5.804, 8.476, 12.434], [3.375, 7.465, 6.113], [9.518, 6.581, 5.535], [7.463, 1.726, 11.707], [7.717, 8.217, 6.209], [4.218, 5.781, 9.492], [3.365, 7.484, 7.739], [2.111, 4.739, 6.259], [1.569, 8.537, 11.462], [8.258, 4.146, 8.72], [6.875, 0.624, 7.27], [3.033, 4.495, 7.554], [9.944, 7.774, 7.823], [9.852, 7.379, 14.883], [0.67, 3.017, 12.087], [5.924, 9.937, 6.722], [8.842, 2.826, 7.968], [9.872, 9.554, 9.736], [4.935, 7.755, 5.658], [0.576, 4.932, 6.757], [10.242, 9.147, 5.629], [1.216, 7.833, 10.039], [8.442, 10.29, 9.734], [5.788, 2.684, 9.375], [5.98, 1.523, 8.262], [9.223, 7.037, 10.266], [4.527, 8.763, 11.516], [8.946, 4.36, 10.204], [10.14, 5.773, 12.662], [1.67, 0.915, 8.486], [10.326, 1.927, 5.999], [8.086, 10.448, 8.115], [2.033, 4.209, 10.041], [3.11, 7.974, 12.06], [9.975, 3.722, 18.043], [4.528, 6.482, 14.162], [1.383, 4.595, 23.84], [1.366, 0.056, 18.228], [8.388, 6.04, 22.31], [8.347, 9.31, 16.43], [7.826, 4.359, 14.712], [9.954, 7.498, 19.637], [6.625, 0.676, 18.152], [1.307, 1.086, 20.133], [6.631, 2.204, 21.834], [10.1, 2.427, 19.673], [1.376, 2.152, 23.778], [1.864, 1.033, 13.981], [3.132, 3.448, 23.417], [1.38, 6.619, 19.973], [6.633, 3.454, 23.421], [3.404, 6.282, 18.014], [4.886, 9.846, 23.837], [4.59, 10.332, 18.444], [10.13, 7.447, 21.819], [3.311, 7.429, 19.614], [8.393, 0.961, 20.1], [2.79, 9.215, 18.893], [8.57, 10.192, 18.216], [4.824, 4.71, 17.996], [6.636, 10.174, 22.024], [8.389, 9.852, 23.835], [6.654, 2.224, 19.672], [3.136, 4.918, 22.025], [9.82, 6.282, 18.103], [6.6, 7.281, 19.709], [10.132, 10.174, 22.013], [4.94, 3.503, 19.674], [3.131, 2.197, 21.829], [10.144, 2.951, 14.575], [4.886, 0.789, 22.315], [10.136, 8.701, 23.403], [1.384, 0.786, 22.302], [10.124, 2.201, 21.823], [3.109, 1.223, 18.307], [4.257, 1.711, 14.771], [6.793, 3.374, 17.892], [8.384, 2.159, 23.786], [4.886, 6.037, 22.313], [8.363, 6.155, 20.184], [3.137, 8.7, 23.407], [6.646, 7.452, 21.828], [3.139, 7.446, 21.824], [3.138, 10.17, 22.016], [4.88, 4.598, 23.845], [2.314, 3.798, 14.411], [5.177, 8.559, 19.193], [1.385, 7.404, 23.772], [4.943, 0.969, 20.172], [3.03, 2.6, 19.729], [8.323, 4.793, 18.456], [8.395, 7.408, 23.785], [6.635, 4.925, 22.031], [10.453, 9.127, 18.636], [8.384, 0.793, 22.308], [1.385, 6.032, 22.306], [6.46, 5.582, 13.88], [4.879, 2.155, 23.79], [8.301, 3.515, 19.997], [4.891, 7.405, 23.783], [8.385, 4.603, 23.842], [10.134, 4.919, 22.021], [1.833, 10.437, 16.355], [6.641, 8.702, 23.413], [10.131, 3.448, 23.413], [1.387, 9.846, 23.828], [7.048, 7.053, 15.13], [1.278, 5.041, 18.185], [6.086, 1.842, 16.2], [6.91, 0.479, 12.587], [3.413, 9.239, 14.356], [3.244, 7.554, 14.02], [10.057, 1.085, 18.078], [8.214, 8.906, 13.406], [4.873, 3.93, 16.105], [7.387, 5.874, 12.154], [8.212, 2.743, 12.692], [3.103, 0.3, 15.197], [4.026, 3.478, 14.561], [1.144, 2.596, 13.762], [1.736, 6.689, 14.227], [6.581, 5.984, 18.174], [8.303, 8.215, 15.059], [4.876, 6.222, 20.246], [3.017, 3.775, 18.049], [5.203, 4.013, 13.44], [1.279, 3.661, 19.935], [8.11, 8.63, 19.426], [8.92, 5.704, 11.361]]}, "structure_after_r2SCAN": {"cell_angstrom": [10.5, 10.5, 29.0], "elements": "Si O Si O O O O O O Si O O O O Si Si O Si O Si O O O O Si O Si Si O O Si O O Si Si Si O O O Si O Si O O O Si Si Si Si O O O O O O O O O O O Si Si O O Si O O Si O O O O O O O Hf Hf O O Hf O O O Hf O O Hf O Hf O O Hf O Hf O O Hf Hf O O Hf O O Hf O O O O Hf Hf Hf O O O O O Hf O Hf O O O O O O O O Hf Hf O O O Hf Hf Hf O O O O O O Hf Hf O O Dy Dy O O Ge O O O O O Ge Ge Ge O O Ge O O O O O Ge", "tags": "00010100001101010001111001111001111101100101001000011001000111011110001111212111112121212121211111221211212122221112212222211211122122121222122211111111111111111111111", "positions_angstrom": [[9.522, 5.212, 6.377], [1.116, 10.161, 7.588], [8.882, 2.516, 6.371], [1.672, 9.999, 11.296], [2.77, 6.05, 5.545], [7.63, 1.558, 15.09], [8.828, 3.955, 5.594], [6.67, 3.954, 8.943], [2.35, 8.626, 5.663], [1.227, 9.735, 5.998], [0.444, 8.123, 12.551], [4.168, 10.183, 16.162], [7.623, 1.512, 6.104], [4.522, 8.373, 9.931], [9.323, 7.994, 6.317], [3.339, 4.446, 9.128], [2.025, 3.406, 5.282], [4.542, 7.228, 8.828], [2.175, 1.933, 7.333], [2.916, 0.468, 10.908], [8.439, 1.134, 10.553], [0.807, 1.794, 9.557], [2.707, 1.986, 11.372], [5.944, 7.46, 8.009], [6.15, 8.318, 6.629], [4.201, 10.297, 11.586], [0.131, 6.868, 13.541], [10.088, 7.93, 9.418], [2.98, 0.394, 9.292], [8.635, 5.38, 7.745], [1.447, 2.0, 5.876], [7.364, 9.285, 10.549], [6.12, 2.212, 10.853], [7.056, 9.277, 12.159], [8.295, 2.789, 14.322], [1.432, 2.796, 10.715], [1.71, 0.561, 5.155], [4.246, 3.149, 9.36], [5.697, 8.363, 12.34], [3.375, 7.465, 6.113], [9.518, 6.581, 5.535], [7.363, 1.621, 11.692], [7.717, 8.217, 6.209], [4.191, 5.792, 9.513], [3.365, 7.484, 7.739], [2.111, 4.739, 6.259], [1.495, 8.422, 11.399], [8.258, 4.146, 8.72], [6.875, 0.624, 7.27], [3.033, 4.495, 7.554], [9.944, 7.774, 7.823], [9.724, 7.269, 14.803], [0.446, 2.953, 11.974], [5.924, 9.937, 6.722], [8.842, 2.826, 7.968], [9.812, 9.489, 9.776], [4.935, 7.755, 5.658], [0.576, 4.932, 6.757], [10.242, 9.147, 5.629], [1.109, 7.7, 10.003], [8.4, 10.252, 9.717], [5.768, 2.686, 9.361], [5.98, 1.523, 8.262], [9.072, 7.0, 10.246], [4.401, 8.706, 11.476], [8.959, 4.313, 10.184], [10.016, 5.682, 12.608], [1.67, 0.915, 8.486], [10.326, 1.927, 5.999], [8.086, 10.448, 8.115], [1.998, 4.178, 10.039], [3.023, 7.792, 11.899], [9.469, 3.223, 17.711], [4.387, 6.3, 14.02], [0.843, 4.033, 23.48], [0.858, -0.46, 17.858], [7.848, 5.478, 21.95], [7.951, 9.127, 16.106], [7.562, 4.172, 14.788], [9.42, 6.976, 19.274], [6.13, 0.2, 17.851], [0.792, 0.561, 19.786], [6.091, 1.643, 21.474], [9.598, 1.934, 19.338], [0.836, 1.59, 23.418], [1.455, 0.863, 13.87], [2.592, 2.886, 23.057], [0.848, 6.094, 19.608], [6.093, 2.892, 23.061], [2.857, 5.801, 17.666], [4.346, 9.284, 23.477], [4.08, 9.841, 18.122], [9.59, 6.885, 21.459], [2.777, 6.93, 19.259], [7.882, 0.441, 19.783], [2.28, 8.719, 18.55], [8.082, 9.742, 17.973], [4.302, 4.256, 17.766], [6.096, 9.612, 21.664], [7.849, 9.29, 23.475], [6.138, 1.726, 19.349], [2.596, 4.356, 21.665], [9.296, 5.79, 17.738], [6.076, 6.768, 19.345], [9.592, 9.612, 21.653], [4.422, 2.967, 19.384], [2.591, 1.635, 21.469], [9.919, 2.871, 14.543], [4.346, 0.227, 21.955], [9.596, 8.139, 23.043], [0.844, 0.224, 21.942], [9.584, 1.639, 21.463], [2.583, 0.722, 17.97], [3.936, 1.408, 14.449], [6.277, 2.878, 17.613], [7.844, 1.597, 23.426], [4.346, 5.475, 21.954], [7.832, 5.62, 19.82], [2.597, 8.138, 23.047], [6.106, 6.891, 21.468], [2.599, 6.884, 21.464], [2.598, 9.608, 21.656], [4.34, 4.036, 23.485], [2.09, 3.622, 14.195], [4.644, 8.035, 18.83], [0.845, 6.842, 23.412], [4.412, 0.431, 19.831], [2.506, 2.079, 19.392], [7.812, 4.285, 18.08], [7.855, 6.847, 23.425], [6.095, 4.363, 21.671], [9.938, 8.634, 18.334], [7.844, 0.231, 21.948], [0.845, 5.47, 21.946], [6.26, 5.334, 13.75], [4.339, 1.593, 23.431], [7.795, 3.001, 19.65], [4.351, 6.843, 23.423], [7.845, 4.041, 23.482], [9.594, 4.357, 21.661], [1.434, 9.919, 16.011], [6.101, 8.14, 23.053], [9.591, 2.887, 23.053], [0.847, 9.284, 23.468], [6.873, 6.842, 14.905], [0.766, 4.538, 17.846], [5.724, 1.437, 15.92], [6.837, 0.335, 12.538], [3.159, 9.064, 14.015], [3.095, 7.35, 13.87], [9.575, 0.61, 17.758], [8.15, 8.663, 13.152], [4.515, 3.551, 15.872], [7.252, 5.689, 12.079], [8.029, 2.673, 12.694], [2.725, 0.03, 14.954], [3.774, 3.184, 14.287], [0.855, 2.472, 13.638], [1.605, 6.496, 14.146], [6.073, 5.498, 17.809], [8.119, 7.998, 14.805], [4.34, 5.665, 19.854], [2.524, 3.278, 17.733], [5.0, 3.78, 13.244], [0.761, 3.156, 19.597], [7.583, 8.098, 19.06], [8.808, 5.642, 11.325]]}, "notes_on_the_results": {"known_limit": "Where our DFT code holds a lanthanide's 4f shell in the core, it uses pslibrary's PAW files with an added f projector. That projector was set by agreement with VASP, so a repeat in VASP isn't wholly independent. "}, "run_times": ["melt and quench of 2 cells with the learned potential PET-MAD, 64 runs (167 atoms): 2,056 to 4,812 s each on 4 vCPUs (AMD EPYC, Intel Xeon).", "r²SCAN relaxation in our DFT code, 127 runs (167 atoms): 103 to 2,742 s each on 16 vCPUs (AMD EPYC, Intel Xeon).", "HSE06 single point in our DFT code, 4 runs (167 atoms): 572 to 2,752 s each on 16 vCPUs (AMD EPYC, Intel Xeon)."]}